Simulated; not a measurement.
{"formula": "Cs2TbDyS4", "space_group": "P-3m1", "property": "band gap", "method": {"name": "HSE06, without phonons or spin–orbit coupling", "program": "our DFT code", "known_error": "In our tests on six semiconductors with 4f electrons in the core, HSE06's gap was narrower than the measured one, mostly an edge of absorption, by 0.35 eV on average and by up to 0.6."}, "notes": ["Real 4f levels can lie within the gap, and absorb light below it.", "The remaining notes are on the crystal's structure and ground state.", "Tb and Dy are calculated as trivalent, with their 4f electrons held in the core, so those moments and levels are left out. Their PAW files are pslibrary's, regenerated with an added f projector that was set by agreement with VASP."], "structure": {"cell": {"a": 4.062, "c": 16.014}, "sites": [["Cs", "2d", "1/3", "2/3", 0.2505], ["Tb", "1a", 0, 0, 0], ["Dy", "1b", 0, 0, 0.5], ["S", "2d", "1/3", "2/3", 0.5913], ["S", "2d", "1/3", "2/3", 0.9076]], "relaxed_in": "r²SCAN+rVV10", "starting_structure": "a calculated one from the Open Quantum Materials Database"}, "values": {"band_gap_eV": 3.06, "gap_type": "indirect", "valence_top_at": "Γ", "conduction_bottom_at": "M", "least_direct_gap_eV": 3.71, "least_direct_gap_at": "M"}, "ground_state": {"method": "r²SCAN+rVV10", "program": "our DFT code", "energy_above_hull_meV_per_atom": 0, "band_gap_eV": 2.48, "magnetic_order_without_4f_moments": "none"}, "run_times": {"this_property": ["Our DFT code, HSE06 single point (8 atoms, 72 k-points): 53 s on 16 vCPUs (Intel Xeon)."]}}